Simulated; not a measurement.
{"formula": "Ag5AuZn4", "space_group": "C2/m", "property": "orbital make-up of the electronic states", "method": {"name": "r²SCAN, with Löwdin's projections of the states", "program": "our DFT code", "known_error": "In our tests on 61 crystals, our DFT code and VASP agreed within 0.05 eV on a centre and 1 point on a share nine times in ten, but another choice of orbitals often changes a share by 10 to 60% of itself, and typically moves a centre by 0.1 eV, or by 0.3 for an early metal's d and 0.7 for a metal's p."}, "notes": ["Our DFT code projects the states on free atoms' orbitals, made orthogonal by Löwdin's method, and our own script averages over energy, so counts and shares are approximate.", "A shell's centre is the mean energy of the middle 80% of its filled states, over all its element's atoms, and its marks are the means around their 10% and 90% points. Its count includes its share of the bonds, so a formally empty shell has one too.", "In our tests against measurement (in arXiv:1505.05245 and arXiv:2007.11150), r²SCAN put the d states of Zn and Cd 1.6 to 3.2 eV too high.", "Energies are from the Fermi level, and states are counted down to −12 eV, or −17 for Zn 3d. A shell may have gaps between its marks, so its centre is a mean and needn't be a level. Weight in a distant band can pull a mark far out, and the centre too.", "Densities of states are of both spins, and are converged to about 5%, except beside narrow peaks and in dips. Those at the Fermi level are averaged over about 0.1 eV, so beside a steep edge they take in its tail.", "These states are calculated without spin–orbit coupling, which would split Au 5d."], "caution": "Some of these results are doubtful; see the notes after them.", "structure": {"cell": {"a": 13.986, "b": 2.897, "c": 8.33, "beta": 98.9}, "sites": [["Ag", "2a", 0, 0, 0], ["Ag", "4i", 0.3139, 0, 0.9107], ["Ag", "4i", 0.3479, 0, 0.2678], ["Au", "2c", 0, 0, 0.5], ["Zn", "4i", 0.1845, 0, 0.4155], ["Zn", "4i", 0.458, 0, 0.7389]], "relaxed_in": "r²SCAN", "starting_structure": "a calculated one from the Alexandria database"}, "values": {"filled_shells": {"Ag 4d": {"electrons_per_atom": 9.9, "centre_eV": -4.85, "lower_mark_eV": -6.1, "upper_mark_eV": -3.7}, "Au 5d": {"electrons_per_atom": 9.8, "centre_eV": -5.11, "lower_mark_eV": -7.1, "upper_mark_eV": -3.5}, "Zn 3d": {"electrons_per_atom": 10.0, "centre_eV": -7.81, "lower_mark_eV": -8.3, "upper_mark_eV": -7.0}}, "states_at_the_fermi_level_per_eV_per_atom": 0.25, "mean_states_per_eV_per_atom_in_ranges_from_the_fermi_level": {"−1.5 to 0 eV": 0.27, "−0.3 to 0 eV": 0.24, "0 to 0.3 eV": 0.24, "0 to 1.5 eV": 0.25}, "shares_at_the_fermi_level_percent": {"Ag 4d": 7, "Au 5d": 3, "Zn 3d": 1, "the rest": 90}, "states_at_the_fermi_level_per_eV_per_atom_of_its_element": {"Ag 4d": 0.033, "Au 5d": 0.062, "Zn 3d": 0.005}}, "ground_state": {"method": "r²SCAN", "program": "our DFT code", "energy_above_hull_meV_per_atom": 88, "magnetic_order": "none"}, "notes_on_the_results": {"notes": ["Within 1.5 eV of the Fermi level the density of states, per eV and atom and averaged over about 0.1 eV, is highest (0.31) at −0.35 eV. Within 1.5 eV of the Fermi level it is lowest (0.22) at −0.05 eV.", "The rest of the states lies in shells that aren't named, such as most elements' outer s, or in no orbital, as between the atoms. At the Fermi level it is so large that the named shells are a poor description. Most metals' empty p shells aren't projected on, so their neighbours' counts and shares take in part of that weight."]}, "run_times": {"this_property": ["Our DFT code, r²SCAN single point with density of states (10 atoms, 720 k-points, 4,232-point k-mesh for the density of states): 2.2 min on 16 vCPUs (Intel Xeon)."]}}